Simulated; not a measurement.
{"formula": "Rb4K2SbAs", "space_group": "P-6m2", "property": "refractive index and optical absorption", "method": {"name": "r²SCAN+rVV10 by independent particles, moved to HSE06's gap, without excitons, local fields, phonons or spin–orbit coupling", "program": "dft", "known_error": "In our tests on 54 crystals with direct gaps over 1.2 eV, it missed the refractive index measured below the gap by 3% on average, while Abbe numbers were about a quarter too high, and absorption near the edge was often only half the measured."}, "notes": ["If p, d or f levels of Sb form a band edge, spin–orbit coupling mixes them, which can brighten a weak or forbidden transition, though not one that parity forbids, and can shrink the spread between polarisations."], "caution": "Some of these results are doubtful; see the notes after them.", "structure": {"cell": {"a": 5.988, "c": 10.992}, "sites": [["Rb", "2g", 0, 0, 0.3387], ["Rb", "2h", "1/3", "2/3", 0.1724], ["K", "1e", "2/3", "1/3", 0], ["K", "1f", "2/3", "1/3", 0.5], ["Sb", "1a", 0, 0, 0], ["As", "1d", "1/3", "2/3", 0.5]], "relaxed_in": "r²SCAN+rVV10", "starting_structure": "a calculated one from the Open Quantum Materials Database"}, "values": {"refractive_index_at_long_wavelengths": 2.56, "electronic_permittivity": 6.55, "refractive_index_at_589_nm": 2.57, "refractive_index_at_589_nm_by_polarisation": {"across c": 2.56, "along c": 2.58}, "birefringence_at_long_wavelengths": 0.16, "birefringence_at_589_nm": 0.019, "abbe_number": null, "onset_of_direct_absorption_at_1_per_μm_eV": 0.89, "onset_above_band_gap_eV": 0.24, "onset_of_direct_absorption_at_10_per_μm_eV": 1.85, "direct_absorption_at_589_nm_per_μm": 34, "efficiency_of_an_ideal_solar_cell_0.5_μm_thick_by_direct_absorption_percent": 17.8}, "ground_state": {"method": "r²SCAN+rVV10", "program": "dft", "energy_above_hull_meV_per_atom": 6, "magnetic_order": "none"}, "notes_on_the_results": {"notes": ["Every transition is moved up by 0.22 eV, which makes the least direct gap 0.74 eV, as in HSE06. The band gap in HSE06 is 0.65 eV, and without phonons nothing is absorbed between the two.", "The transition across r²SCAN+rVV10's least direct gap, at Γ, is weak: its Kane energy 2|p|²/m is 0.03 eV, as a mean over polarisations (0.04 across c and 0.00 along c). That is summed over the 2 transitions within about 0.03 eV of the lowest. The first transition at that point whose mean Kane energy is 1 eV or more lies 0.06 eV higher.", "Some polarisation reaches 1 per μm at 0.82 eV, and at 0.97 eV all of them do, a spread of 0.15 eV. By axis, it is first reached at 0.97 eV across c and 0.82 eV along c.", "Up to 8 eV, the mean ε₂, smoothed by 0.1 eV, has peaks of 7.6 at 2.1 eV, 4.8 at 2.8 eV, 6.7 at 3.5 eV and 2.6 at 7.0 eV.", "Light of 589 nm lies above the direct gap, so the index there is the real part of a complex one, which we haven't tested and which can change fast with the wavelength. The mean index doesn't rise from 656 nm to 486, where it is 3.11 and 1.96, so it has no Abbe number.", "Sunlight (AM1.5G) offers 61.1 mA/cm² above the band gap of 0.65 eV, of which a film 500 nm thick on a mirror, with no reflection at its front, absorbs 52.2 by direct transitions. With only the radiative loss of a perfect absorber with that gap, a film's efficiency would be 17.8%.", "Spin–orbit coupling, which is left out, narrows the least direct gap by 0.13 eV, and may move the onsets by as much.", "The onsets share the error of HSE06's gap. In our tests on 27 semiconductors to which it gave under 1 eV, HSE06 missed the measured gap by 0.2 eV on average.", "The remaining notes are on the crystal's structure and ground state.", "In r²SCAN+rVV10, a gap as narrow as this crystal's is often half the real one, or less."]}, "run_times": {"this_property": ["HSE06 single point with band energies (8 atoms, 75 k-points, bands at 5 k-points): 23 s on 16 vCPUs (AMD EPYC).", "r²SCAN+rVV10 single point with independent-particle optics (8 atoms, 144 k-points, 99 bands, k·p interpolation between the k-points): 88 s on 4 vCPUs (Intel Xeon).", "r²SCAN+rVV10 single point with independent-particle optics (8 atoms, 144 k-points, 1 k-point for the optics, 16 empty bands): 51 s on 4 vCPUs (Intel Xeon).", "Together these used 15 vCPU-minutes."]}}